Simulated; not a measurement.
{"material": "amorphous SiO₂/largely crystalline HfO₂ with an oxide layer of Te", "family": "dipole layers between amorphous silica and largely crystalline hafnia", "design": {"dopant": "Te", "codopant": null, "share": 50}, "added_cations_1e14_per_cm2": {"Te": 7.26}, "method": "Learned potentials made this structure. NEP89 quenched the two films, and PET-MAD relaxed them, and then, with every mass set to 25 u, melted the middle of the stack at 5000 K, held it at 3200 K for 4.5 ps, cooled it to 1400 K in 9 ps and then to 100 K, and relaxed it. r²SCAN at 500 eV (PAW, Γ point, dipole correction) then relaxed it for up to 12 steps, towards 0.12 eV/Å. Atoms tagged 0 stayed where the potentials put them, and those tagged 2 moved as one body. The undoped stacks' and crystalline oxides' values were calculated beforehand in the DFT code, with the same PAW files. A threshold shift is the vacuum step of a blank, which is the same stack with a layer of HfO₂, less this stack's.", "check_against_measurements": "This method missed its check: for six elements, differences between mean shifts were 0.32 V off, where 0.25 was allowed and predicting no change gives 0.44. That supports a large change's direction, and not its size. The other quantities are unchecked. No measured shift was compared for Te.", "limits": "There is no silicon channel, gate metal or fixed charge, and the layer was put at the interface by hand. The potentials have no explicit long-range electrostatics. PET-MAD's energies favour large dipoles more than r²SCAN's do, so it probably exaggerates differences between layers. The slab's free faces can set its gap. The melt's height is fixed by an assumed volume for each oxide, which the added thickness mostly repeats.", "note": "This is one small glass. Its step scatters from glass to glass by 0.6 to 1.2 V, depending on the layer, so only the mean of many is a prediction. A state's shares are as the DFT code divides it among the atoms, and another division would give other shares.", "zero_of_the_shifts": "The blank only adds HfO₂ to HfO₂, which should shift nothing, yet its vacuum step lies 0.26 ± 0.05 V from that of the stack with no layer, for an unknown cause. So the zero of these shifts is unsure by about that much, and those from the blank were mostly more negative than the measured ones.", "threshold_shift_of_all_cells_V": {"mean": -0.907, "standard_error": 0.072, "cells": 128, "mean_from_the_stack_with_no_layer": -0.642}, "r2SCAN": {"vacuum_step_hafnia_less_silica_eV": -0.679, "slab_gap_eV": 1.979, "highest_filled_state_shares": {"O": 0.69, "Si": 0.0, "Hf": 0.07, "Te": 0.24}, "lowest_empty_state_shares": {"O": 0.44, "Si": 0.01, "Hf": 0.01, "Te": 0.53}, "threshold_shift_V": -0.948, "largest_force_left_eV_per_angstrom": 0.755, "dopants": {"Te": {"effective_coordination_number": 3.5, "oxygen_bond_angstrom": 1.933, "share_of_its_oxygens_on_Si": 0.41, "share_of_its_oxygens_on_Hf": 0.52}}, "Si_O_Si_bridges": 40, "oxygens_on_one_Si": 16, "O_O_bonds": 0}, "structure_from_the_learned_potentials": {"cell_angstrom": [10.5, 10.5, 30.0], "elements": "O O O Si O Si Si Si O O O O O O Si O Si Si O O O O O O Si O Si O O Si Si Si O Si O O O Si Si O O O O O O O O Si O O O Si O Si O O O O O O Si O Si O Si O Si O Si O Si O O O O O O O Hf O O O O O O Hf Hf Hf O Hf O Hf O O Hf O O O O O O O O O O Hf O O Hf O O O O Hf O Hf Hf O O O O Hf O Hf O O Hf O O O Hf Hf O O Hf Hf Hf Hf O Hf Hf O O Hf Te Te O Te Te O Te O O O O O O Te O O O O O O O Te O Te", "tags": "101000111111111001111000110001010101111100111011101011100000001001110000112112112122122211111222121211211222112211112222212112211111212222212221111111111111111111111111", "positions_angstrom": [[6.009, 7.746, 11.436], [4.009, 0.845, 5.716], [10.062, 8.726, 13.067], [4.506, 9.771, 5.831], [3.148, 3.468, 6.183], [2.521, 4.906, 6.78], [3.327, 5.143, 9.743], [8.452, 3.052, 8.99], [7.1, 6.632, 13.619], [9.868, 5.549, 10.889], [1.499, 9.773, 11.602], [9.66, 6.279, 14.031], [1.829, 5.078, 10.341], [7.865, 4.725, 15.243], [9.45, 4.15, 11.591], [4.399, 2.02, 8.076], [7.486, 9.611, 6.022], [4.637, 0.985, 9.413], [0.241, 3.544, 12.372], [6.866, 9.361, 13.268], [9.983, 0.766, 12.35], [7.993, 0.663, 5.881], [10.472, 0.589, 6.265], [8.596, 8.468, 5.608], [6.298, 7.885, 13.003], [4.036, 9.559, 15.464], [9.773, 7.464, 6.164], [3.448, 8.718, 5.12], [9.188, 4.302, 8.293], [1.283, 8.24, 16.262], [3.411, 1.947, 6.778], [8.834, 3.599, 15.993], [0.634, 7.739, 5.274], [2.748, 0.335, 11.551], [2.069, 1.305, 7.437], [1.277, 7.583, 14.764], [1.162, 6.714, 12.342], [8.241, 5.539, 13.884], [0.827, 6.256, 10.8], [6.837, 3.164, 9.073], [2.666, 6.396, 6.072], [0.243, 10.16, 8.661], [9.625, 9.081, 10.522], [3.195, 0.466, 9.996], [4.159, 3.891, 10.334], [9.349, 5.873, 6.091], [5.643, 10.17, 9.464], [0.257, 7.353, 13.539], [0.95, 7.507, 9.801], [8.902, 1.745, 8.159], [5.331, 1.73, 10.668], [9.834, 4.478, 6.805], [6.447, 5.44, 10.285], [10.383, 9.75, 11.824], [2.134, 1.767, 12.084], [1.863, 9.152, 6.96], [10.144, 7.732, 7.741], [6.03, 9.548, 5.249], [9.42, 3.087, 5.999], [0.948, 4.583, 6.954], [9.185, 1.55, 6.559], [3.348, 5.159, 8.137], [5.563, 6.759, 10.243], [7.209, 9.273, 7.585], [2.166, 7.961, 5.845], [8.93, 3.044, 10.549], [10.442, 8.618, 9.128], [8.277, 4.48, 12.66], [1.078, 0.036, 7.321], [4.611, 9.432, 7.428], [5.838, 8.989, 8.383], [5.655, 7.423, 8.772], [1.349, 9.85, 16.146], [6.02, 2.385, 19.177], [1.697, 4.274, 24.828], [4.069, 1.573, 14.944], [4.034, 0.857, 17.819], [4.136, 0.765, 24.878], [2.879, 0.59, 16.309], [0.729, 5.928, 19.147], [1.732, 2.527, 22.871], [1.111, 3.218, 18.877], [1.696, 0.774, 24.824], [6.948, 7.768, 24.829], [8.975, 0.273, 17.622], [5.573, 4.268, 23.355], [0.325, 4.27, 23.352], [8.242, 6.017, 24.452], [0.512, 4.241, 21.201], [7.425, 2.502, 20.796], [0.441, 7.726, 21.158], [1.87, 6.094, 20.807], [2.12, 3.903, 14.458], [4.138, 4.267, 24.879], [5.573, 0.766, 23.356], [9.386, 0.77, 24.88], [0.713, 9.513, 19.188], [1.734, 9.518, 22.87], [6.348, 1.752, 13.806], [9.389, 4.269, 24.878], [5.814, 0.817, 21.22], [8.642, 6.288, 19.422], [9.705, 2.522, 23.062], [1.686, 2.156, 16.527], [8.347, 0.661, 21.039], [8.24, 9.516, 24.454], [9.71, 9.522, 23.065], [4.456, 2.516, 23.065], [9.686, 0.442, 19.512], [3.071, 4.53, 20.559], [6.983, 6.019, 22.869], [9.708, 6.019, 23.059], [4.877, 7.918, 13.875], [4.677, 4.085, 19.431], [6.229, 7.742, 21.171], [9.732, 4.401, 19.374], [8.238, 2.519, 24.455], [4.458, 9.516, 23.062], [6.984, 9.513, 22.872], [6.948, 4.271, 24.825], [1.698, 7.767, 24.822], [10.104, 7.68, 19.076], [1.734, 6.015, 22.866], [5.306, 10.39, 13.979], [9.096, 2.421, 19.487], [4.458, 6.016, 23.062], [0.322, 0.772, 23.355], [8.304, 4.31, 20.866], [6.081, 10.01, 19.055], [5.819, 4.166, 21.21], [1.934, 9.292, 20.772], [1.814, 2.712, 20.754], [9.39, 7.767, 24.875], [3.677, 2.23, 20.104], [0.325, 7.768, 23.35], [5.576, 7.766, 23.355], [2.989, 6.016, 24.451], [2.988, 2.518, 24.454], [4.138, 7.766, 24.879], [6.982, 5.914, 20.629], [2.99, 9.515, 24.453], [6.982, 2.517, 22.872], [6.945, 0.767, 24.825], [7.069, 9.515, 20.76], [3.202, 5.102, 13.594], [0.682, 2.01, 13.378], [0.033, 7.747, 17.133], [4.827, 0.819, 19.508], [5.482, 2.901, 14.988], [3.552, 10.2, 20.232], [4.43, 7.668, 15.858], [3.594, 3.926, 17.668], [3.948, 10.395, 12.552], [7.719, 2.396, 16.366], [3.769, 5.881, 15.262], [8.705, 9.045, 19.73], [4.817, 3.991, 13.51], [8.293, 0.572, 15.898], [0.784, 0.911, 20.988], [5.798, 5.637, 19.074], [6.551, 10.424, 15.898], [9.476, 4.218, 17.339], [9.832, 2.923, 14.952], [2.742, 7.708, 16.867], [2.987, 7.635, 20.544], [1.773, 3.912, 17.147], [3.972, 6.464, 10.429], [6.006, 3.528, 10.8]]}, "structure_after_r2SCAN": {"cell_angstrom": [10.5, 10.5, 30.0], "elements": "O O O Si O Si Si Si O O O O O O Si O Si Si O O O O O O Si O Si O O Si Si Si O Si O O O Si Si O O O O O O O O Si O O O Si O Si O O O O O O Si O Si O Si O Si O Si O Si O O O O O O O Hf O O O O O O Hf Hf Hf O Hf O Hf O O Hf O O O O O O O O O O Hf O O Hf O O O O Hf O Hf Hf O O O O Hf O Hf O O Hf O O O Hf Hf O O Hf Hf Hf Hf O Hf Hf O O Hf Te Te O Te Te O Te O O O O O O Te O O O O O O O Te O Te", "tags": "101000111111111001111000110001010101111100111011101011100000001001110000112112112122122211111222121211211222112211112222212112211111212222212221111111111111111111111111", "positions_angstrom": [[5.955, 7.699, 11.477], [4.009, 0.845, 5.716], [10.052, 8.677, 13.036], [4.506, 9.771, 5.831], [3.148, 3.468, 6.183], [2.521, 4.906, 6.78], [3.309, 5.133, 9.741], [8.444, 3.05, 8.992], [7.036, 6.572, 13.641], [9.832, 5.538, 10.841], [1.448, 9.768, 11.552], [9.595, 6.225, 13.94], [1.798, 5.055, 10.287], [7.863, 4.61, 15.192], [9.426, 4.145, 11.571], [4.399, 2.02, 8.076], [7.486, 9.611, 6.022], [4.623, 0.974, 9.406], [0.224, 3.556, 12.338], [6.786, 9.325, 13.306], [9.927, 0.739, 12.371], [7.993, 0.663, 5.881], [10.472, 0.589, 6.265], [8.596, 8.468, 5.608], [6.232, 7.839, 13.058], [3.75, 9.488, 15.33], [9.773, 7.464, 6.164], [3.448, 8.718, 5.12], [9.188, 4.302, 8.293], [1.076, 8.087, 16.194], [3.411, 1.947, 6.778], [8.806, 3.407, 15.855], [0.634, 7.739, 5.274], [2.684, 0.348, 11.504], [2.069, 1.305, 7.437], [1.239, 7.385, 14.711], [1.138, 6.672, 12.283], [8.18, 5.473, 13.858], [0.797, 6.226, 10.752], [6.829, 3.163, 9.089], [2.666, 6.396, 6.072], [0.243, 10.16, 8.661], [9.591, 9.069, 10.504], [3.181, 0.442, 9.954], [4.146, 3.893, 10.34], [9.349, 5.873, 6.091], [5.65, 10.173, 9.458], [0.216, 7.277, 13.48], [0.944, 7.5, 9.781], [8.902, 1.745, 8.159], [5.305, 1.742, 10.646], [9.834, 4.478, 6.805], [6.397, 5.424, 10.242], [10.345, 9.739, 11.822], [2.058, 1.777, 11.98], [1.863, 9.152, 6.96], [10.144, 7.732, 7.741], [6.03, 9.548, 5.249], [9.42, 3.087, 5.999], [0.948, 4.583, 6.954], [9.185, 1.55, 6.559], [3.348, 5.159, 8.137], [5.532, 6.756, 10.248], [7.209, 9.273, 7.585], [2.166, 7.961, 5.845], [8.939, 3.021, 10.531], [10.434, 8.619, 9.132], [8.214, 4.46, 12.592], [1.078, 0.036, 7.321], [4.611, 9.432, 7.428], [5.838, 8.989, 8.383], [5.655, 7.423, 8.772], [0.941, 9.671, 15.884], [6.193, 2.476, 19.02], [1.598, 3.966, 24.703], [3.953, 1.486, 15.077], [2.975, 0.046, 17.925], [4.037, 0.457, 24.752], [2.441, 0.429, 16.178], [0.627, 5.633, 19.026], [1.634, 2.22, 22.746], [1.048, 2.938, 18.77], [1.597, 0.466, 24.699], [6.85, 7.461, 24.703], [8.711, 0.017, 17.574], [5.475, 3.961, 23.229], [0.227, 3.963, 23.227], [8.143, 5.71, 24.327], [0.418, 3.951, 21.083], [7.298, 2.193, 20.635], [0.311, 7.413, 21.048], [1.782, 5.795, 20.676], [2.034, 4.006, 14.399], [4.04, 3.959, 24.753], [5.475, 0.459, 23.23], [9.288, 0.462, 24.755], [0.573, 9.194, 19.07], [1.636, 9.211, 22.745], [6.152, 1.705, 13.815], [9.291, 3.961, 24.753], [5.779, 0.528, 21.025], [8.526, 5.954, 19.296], [9.606, 2.214, 22.937], [1.407, 2.126, 16.291], [8.241, 0.334, 20.896], [8.141, 9.209, 24.328], [9.611, 9.214, 22.939], [4.358, 2.209, 22.94], [9.579, 0.142, 19.454], [2.972, 4.261, 20.425], [6.885, 5.712, 22.744], [9.609, 5.712, 22.934], [4.837, 7.882, 13.947], [4.66, 3.741, 19.304], [6.108, 7.413, 21.127], [9.632, 4.092, 19.332], [8.14, 2.211, 24.33], [4.36, 9.208, 22.937], [6.886, 9.206, 22.746], [6.85, 3.963, 24.7], [1.599, 7.46, 24.697], [9.958, 7.377, 19.004], [1.636, 5.708, 22.741], [5.172, 10.321, 13.986], [9.072, 2.125, 19.382], [4.36, 5.709, 22.937], [0.224, 0.465, 23.23], [8.202, 4.017, 20.787], [5.721, 9.225, 19.006], [5.686, 3.925, 21.133], [1.825, 9.021, 20.628], [1.808, 2.406, 20.63], [9.291, 7.46, 24.75], [3.565, 1.98, 19.956], [0.227, 7.46, 23.225], [5.478, 7.459, 23.23], [2.891, 5.708, 24.325], [2.89, 2.211, 24.328], [4.04, 7.458, 24.754], [6.846, 5.613, 20.506], [2.891, 9.208, 24.327], [6.883, 2.21, 22.747], [6.847, 0.46, 24.7], [6.878, 9.2, 20.601], [3.206, 5.21, 13.698], [0.629, 2.015, 13.351], [-0.138, 7.486, 17.028], [4.604, 0.334, 19.198], [5.312, 2.785, 15.07], [3.477, 9.993, 20.46], [4.278, 7.732, 15.984], [3.543, 3.518, 17.491], [3.862, 10.395, 12.518], [7.686, 2.226, 16.241], [3.752, 5.911, 15.38], [8.56, 8.732, 19.592], [4.679, 3.927, 13.621], [8.09, 0.358, 15.88], [0.671, 0.603, 20.879], [5.619, 5.431, 18.99], [6.296, 10.36, 15.904], [9.544, 3.929, 17.179], [9.655, 2.747, 14.653], [2.555, 7.718, 16.856], [2.852, 7.36, 20.362], [1.696, 3.759, 17.146], [3.938, 6.47, 10.404], [5.98, 3.521, 10.813]]}, "run_times": ["melt and quench of 2 cells with the learned potential PET-MAD, 64 runs (168 atoms): 2,813 to 6,024 s each on 4 vCPUs (AMD EPYC, Intel Xeon).", "r²SCAN relaxation, 128 runs (168 atoms): 122 to 810 s each on 16 vCPUs (AMD EPYC, Intel Xeon).", "HSE06 single point, 4 runs (168 atoms): 427 to 714 s each on 16 vCPUs (AMD EPYC, Intel Xeon)."]}